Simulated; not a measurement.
{"formula": "CaZn2(O2)(PO4)2", "space_group": "Pbcn", "property": "electric field gradients and quadrupole couplings", "method": {"name": "r²SCAN", "program": "dft", "known_error": "In our tests on 74 crystals, none a known magnet or with a U, 83 quadrupole couplings lay typically 10% from the measured ones, but small ones can be far off, and in four salts with nearly degenerate d orbitals Fe's Mössbauer splittings were mostly 1.6 to 3 times too large."}, "notes": ["The gradients are for atoms at rest. Vzz is the tensor's principal value of largest size. A coupling is the size of eQVzz/h, for the isotope's tabulated quadrupole moment Q (Stone, IAEA, INDC(NDS)-0833, 2021). A site's number counts its element's sites in the structure's order.", "The gradients are those of the magnetic state, whose order, uneven filling of the orbitals or slight distortion can give a site a gradient or an asymmetry that the structure's symmetry forbids. Where it makes a site's atoms differ, the largest is given. An NQR line leaves out the hyperfine field of that order, which would split it.", "The remaining notes are on the crystal's structure and ground state.", "Where the moments lie on non-metals, the gap in r²SCAN can be far narrower than a hybrid functional's.", "r²SCAN can choose the wrong magnetic order, or give one to a crystal that really has none."], "caution": "Some of these results are doubtful; see the notes after them.", "structure": {"cell": {"a": 16.463, "b": 7.43, "c": 6.655}, "sites": [["Ca", "4c", 0, 0.1215, 0.25], ["Zn", "8d", 0.2132, 0.4875, 0.2171], ["P", "8d", 0.1491, 0.1768, 0.9608], ["O", "8d", 0.0225, 0.4392, 0.4783], ["O", "8d", 0.0738, 0.0581, 0.9535], ["O", "8d", 0.1424, 0.2853, 0.1589], ["O", "8d", 0.1552, 0.2948, 0.7748], ["O", "8d", 0.2275, 0.0561, 0.9702]], "relaxed_in": "r²SCAN", "starting_structure": "a calculated one from the Alexandria database"}, "values": {"sites": {"Ca": {"Vzz_1e21_V_per_m2": 3.08, "asymmetry": 0.74, "isotope": "43Ca", "quadrupole_coupling_size_MHz": 3.04, "highest_NQR_line_MHz": 0.613}, "Zn": {"Vzz_1e21_V_per_m2": -3.37, "asymmetry": 0.67, "Vzz_axis": "at 37° to its shortest bond (to O)", "isotope": "67Zn", "quadrupole_coupling_size_MHz": 9.94, "highest_NQR_line_MHz": 2.78}, "P": {"Vzz_1e21_V_per_m2": -2.06, "asymmetry": 0.93}, "O1": {"Vzz_1e21_V_per_m2": 14.7, "asymmetry": 0.06, "isotope": "17O", "quadrupole_coupling_size_MHz": 9.08, "highest_NQR_line_MHz": 2.72}, "O2": {"Vzz_1e21_V_per_m2": 7.88, "asymmetry": 0.12, "isotope": "17O", "quadrupole_coupling_size_MHz": 4.88, "highest_NQR_line_MHz": 1.46}, "O3": {"Vzz_1e21_V_per_m2": 8.42, "asymmetry": 0.7, "isotope": "17O", "quadrupole_coupling_size_MHz": 5.21, "highest_NQR_line_MHz": 1.45}, "O4": {"Vzz_1e21_V_per_m2": 9.39, "asymmetry": 0.28, "isotope": "17O", "quadrupole_coupling_size_MHz": 5.81, "highest_NQR_line_MHz": 1.72}, "O5": {"Vzz_1e21_V_per_m2": -9.18, "asymmetry": 0.92, "isotope": "17O", "quadrupole_coupling_size_MHz": 5.68, "highest_NQR_line_MHz": 1.52}}}, "ground_state": {"method": "r²SCAN", "program": "dft", "energy_above_hull_meV_per_atom": 35, "magnetic_order": "antiferromagnetic"}, "notes_on_the_results": {"notes": ["Where the asymmetry is near 1, Vzz's sign and axis say little."]}, "run_times": {"this_property": ["r²SCAN single point with electric field gradients (60 atoms, 60 k-points, spin-polarised): 2.7 min on 16 vCPUs (Intel Xeon)."]}}